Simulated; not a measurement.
{"formula": "Fe4Al13", "space_group": "C2/m", "property": "relaxed structure and ground state", "method": {"name": "PBE+D3", "program": "dft", "in_general": "The crystal is relaxed with density functional theory in a plane-wave PAW code, using PBE+D3, with spin. That is PBE, a GGA functional, with the D3(BJ) correction for dispersion forces. DFT starts from a learned potential's guess (PET-MAD or PET-OMat) where that lies near the starting structure, and from the starting structure too where the guess goes far. A few collinear magnetic orders are tried wherever a moment survives, and the relaxation keeps the starting symmetry unless such an order lowers it. All this is at 0 K, for perfectly ordered crystals, without zero-point energy, spin–orbit coupling or a Hubbard U."}, "values": {"volume_Å3_per_atom": 13.9, "density_g_per_cm3": 4.03, "formation_energy_eV_per_atom": -0.342, "band_gap_eV": 0.0, "magnetic_order": "none"}, "structure": {"cell": {"a": 15.278, "b": 7.931, "c": 12.285, "beta": 107.69}, "sites": [["Fe", "4i", 0.0978, 0, 0.5152], ["Fe", "4i", 0.0985, 0, 0.8759], ["Fe", "4i", 0.4095, 0, 0.5124], ["Fe", "4i", 0.4151, 0, 0.1174], ["Fe", "8j", 0.1806, 0.2948, 0.2223], ["Al", "2a", 0, 0, 0], ["Al", "4h", 0, 0.2498, 0.5], ["Al", "4i", 0.0204, 0, 0.6701], ["Al", "4i", 0.1767, 0, 0.2189], ["Al", "4i", 0.1939, 0, 0.7272], ["Al", "4i", 0.2596, 0, 0.541], ["Al", "4i", 0.2632, 0, 0.9633], ["Al", "4i", 0.4138, 0, 0.7122], ["Al", "4i", 0.4264, 0, 0.9199], ["Al", "4i", 0.4344, 0, 0.3267], ["Al", "8j", 0.0081, 0.2329, 0.17], ["Al", "8j", 0.1323, 0.2114, 0.3905], ["Al", "8j", 0.1371, 0.2181, 0.022], ["Al", "8j", 0.1783, 0.2814, 0.8345], ["Al", "8j", 0.1856, 0.2834, 0.6108]], "relaxed_in": "PBE+D3", "starting_structure": "a calculated one from the Materials Project", "before_relaxation": {"space_group": "C2/m", "cell": {"a": 15.302, "b": 7.987, "c": 12.301, "beta": 107.75}, "sites": [["Fe", "4i", 0.0967, 0, 0.5145], ["Fe", "4i", 0.0979, 0, 0.8763], ["Fe", "4i", 0.4092, 0, 0.5121], ["Fe", "4i", 0.4154, 0, 0.118], ["Fe", "8j", 0.1806, 0.2944, 0.2231], ["Al", "2a", 0, 0, 0], ["Al", "4h", 0, 0.251, 0.5], ["Al", "4i", 0.0206, 0, 0.6709], ["Al", "4i", 0.1748, 0, 0.2184], ["Al", "4i", 0.1942, 0, 0.7283], ["Al", "4i", 0.2599, 0, 0.544], ["Al", "4i", 0.263, 0, 0.9627], ["Al", "4i", 0.4147, 0, 0.7135], ["Al", "4i", 0.426, 0, 0.9202], ["Al", "4i", 0.434, 0, 0.3266], ["Al", "8j", 0.0072, 0.2342, 0.1689], ["Al", "8j", 0.1318, 0.2133, 0.3906], ["Al", "8j", 0.1376, 0.2186, 0.0223], ["Al", "8j", 0.1778, 0.2797, 0.8352], ["Al", "8j", 0.1853, 0.2827, 0.6111]]}}, "notes_on_the_results": {"notes": ["Relaxed Fe₄Al₁₃: space group C2/m, 51 atoms in the primitive cell, 13.90 Å³ per atom, 4.03 g/cm³", "Neighbours: Fe1 and Fe3 have 10 Al at 2.39 to 2.74 Å and 1 Fe at 2.87 to 2.90 Å. Fe2 has 10 Al at 2.41 to 2.67 Å. Fe4 has 11 Al at 2.43 to 2.81 Å. Fe5 has 9 Al at 2.34 to 2.58 Å. Al1 has 2 Fe at 2.45 Å and 8 Al (4 at 2.67 and 4 at 2.76 Å). Al2 has 4 Fe at 2.45 Å and 8 Al (4 at 2.76, 2 at 2.83 and 2 at 2.86 Å). Al3 has 3 Fe (1 at 2.44, 1 at 2.45 and 1 at 2.53 Å) and 7 Al at 2.53 to 2.83 Å. Al4, Al6 and Al7 have 2 Fe at 2.34 to 2.51 Å and 10 Al at 2.64 to 3.08 Å. Al5 has 4 Fe (2 at 2.45, 1 at 2.57 and 1 at 2.66 Å) and 7 Al at 2.53 to 2.77 Å. Al8 has 4 Fe (1 at 2.44, 2 at 2.47 and 1 at 2.81 Å) and 7 Al at 2.50 to 2.64 Å. Al9 has 4 Fe (1 at 2.48, 2 at 2.58 and 1 at 2.60 Å) and 7 Al at 2.50 to 2.72 Å. Al10 has 3 Fe (1 at 2.42, 1 at 2.50 and 1 at 2.59 Å) and 7 Al at 2.51 to 2.86 Å. Al11 has 3 Fe (1 at 2.41, 1 at 2.52 and 1 at 2.56 Å) and 9 Al at 2.64 to 3.08 Å. Al12, Al14 and Al15 have 3 Fe at 2.43 to 2.74 Å and 9 Al at 2.60 to 3.04 Å. Al13 has 3 Fe (1 at 2.42, 1 at 2.43 and 1 at 2.78 Å) and 9 Al at 2.61 to 3.06 Å.", "Formation energy: −0.342 eV per atom, from ferromagnetic bcc Fe (space group Im-3m) and fcc Al (space group Fm-3m).", "Magnetism: no moments. No lower state came from starting with parallel or opposed spins.", "Band gap (PBE+D3): none, so it is a metal. The density of states at the Fermi level, averaged over about 0.1 eV, is 0.33 per eV per atom."]}, "run_times": {"this_calculation": ["The learned potential PET-OMat, first guess at the structure, which DFT may not use (51 atoms): 12 s on 4 vCPUs (AMD EPYC).", "PBE+D3 single point, 32 runs: from 10 s (51 atoms, 64 k-points, light settings) to 3.5 min (102 atoms, 30 k-points, spin-polarised, light settings) on 16 vCPUs, summing to 22 min.", "PBE+D3 relaxation (51 atoms, 72 k-points, 5 steps): 40 s on 16 vCPUs (AMD EPYC).", "PBE+D3 single point with band energies (51 atoms, 72 k-points, bands at 112 k-points): 78 s on 16 vCPUs (AMD EPYC).", "s-dftd3, D3 dispersion energies at several volumes (51 atoms): 1 s on 4 vCPUs (AMD EPYC).", "Together these used 6.5 vCPU-hours."]}}